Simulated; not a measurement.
{"formula": "SbI2Br3Cl6", "space_group": "C2/m", "property": "Bader charges", "method": {"name": "r²SCAN+rVV10, with Bader's analysis of the density", "program": "our DFT code", "known_error": "In our tests on over 100 crystals, our DFT code's and VASP's mean charges of an element differed by 0.01 e in the median, and by about 0.3 e at most, in perchlorates, where our DFT code's match a calculation with all the electrons."}, "notes": ["A Bader charge is not an oxidation state: in a salt it's usually smaller, and in an alloy it also counts how the atoms share the space.", "Our own script averages the atoms' charges, and gives any maximum of the density on a bond between two like atoms of a non-metal or metalloid to those atoms.", "The values leave out spin–orbit coupling.", "The remaining notes are on the crystal's structure and ground state.", "The gap of a halide in r²SCAN+rVV10 is typically 25 to 35% too narrow, by our tests."], "caution": "The crystal's structure or ground state is in some doubt; see the notes after the results.", "values": {"mean_charges_e": {"Sb": 2.36, "I": 0.52, "Br": -0.07, "Cl": -0.53}, "mean_basin_volumes_Å3": {"Sb": 12.2, "I": 33.4, "Br": 35.0, "Cl": 32.3}}, "structure": {"cell": {"a": 13.511, "b": 7.35, "c": 7.831, "beta": 93.28}, "sites": [["Sb", "2a", 0, 0, 0], ["I", "4i", 0.3309, 0, 0.2944], ["Br", "2d", 0, 0.5, 0.5], ["Br", "4f", 0.25, 0.25, 0.5], ["Cl", "4i", -0.0407, 0, 0.291], ["Cl", "8j", 0.1218, 0.2318, 0.0637]], "relaxed_in": "r²SCAN+rVV10", "starting_structure": "a calculated one from the Alexandria database"}, "ground_state": {"method": "r²SCAN+rVV10", "program": "our DFT code", "energy_above_hull_meV_per_atom": 20, "magnetic_order": "none"}, "repeats": [{"of": "Bader's analysis", "report": ["The program critic2 divided VASP's r²SCAN+rVV10 density of our DFT code's structure among the atoms by Bader's method.", "Bader charges, in e, as each element's mean: Sb +2.36, I +0.53, Br −0.07 and Cl −0.53."]}], "notes_on_the_results": {"notes": ["The basins leave out 3% of the cell, where the density is under 0.001 electrons per bohr³.", "The remaining notes are on the crystal's structure and ground state.", "The crystal's relaxation moved far from the starting structure."]}, "run_times": {"this_property": ["Our DFT code, r²SCAN+rVV10 single point with Bader charges (12 atoms, 120 k-points): 13 s on 16 vCPUs (Intel Xeon)."]}}